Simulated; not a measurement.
{"formula": "HfCu2Zn3", "space_group": "P6/mmm", "property": "optical response and colour of a metal", "method": {"name": "r²SCAN", "program": "dft", "known_error": "In our tests on 21 metals, its reflectance near 633 nm missed the measured one by 4 percentage points in the median, but by 19 to 28 in copper, TiN and AuAl₂, and in an earlier test by 38 in VN."}, "notes": ["The spectrum is that of independent particles, without local fields or spin–orbit coupling. The free electrons' damping isn't calculated, but taken as 0.1 eV. The transitions between bands are smeared by 0.1 eV, and their lifetimes, which would smooth peaks and dips, are left out.", "A reflectance is a flat surface's at normal incidence, and the colour is that of its mirror reflection in daylight. They and ε are means over polarisations. The film is free-standing and has that mean ε, and the sunlight is AM1.5G. The sphere is far smaller than the wavelength, and a value for a range is a mean over photon energy.", "r²SCAN puts the filled d bands of Cu too high, so any transitions from them begin too low, in a true metal by some tenths of an eV.", "The lowest plasmon is taken as the first energy at which ε₁ rises through zero with an ε₂ under 2, or under 5 if that zero is sharp. The strongest peak of energy loss can lie far higher. Over 8 eV ε₁ often grazes zero, so the plasmon can be many eV wide, and another zero could have counted. Its energy hasn't been tested against measurement."], "structure": {"cell": {"a": 4.916, "c": 4.099}, "sites": [["Hf", "1a", 0, 0, 0], ["Cu", "2c", "1/3", "2/3", 0], ["Zn", "3g", 0.5, 0, 0.5]], "relaxed_in": "r²SCAN", "starting_structure": "a calculated one from the Alexandria database"}, "values": {"unscreened_plasma_energy_of_free_electrons_eV": 4.86, "least_unscreened_plasma_energy_over_polarisations_eV": 4.31, "polarisation_of_plasmon_and_onset": "along c", "lowest_plasmon_eV": 12.93, "interband_onset_eV": null, "reflectance_percent": {"450 nm": 44, "550 nm": 55, "633 nm": 60, "650 nm": 61}, "permittivity_at_633_nm": {"ε1": -6.7, "ε2": 16}, "interband_ε2": {"0.5 eV": 70, "0.75 eV": 70, "1 eV": 40, "1.25 eV": 29, "1.5 eV": 22, "2 eV": 15, "3 eV": 11, "5 eV": 11}, "plasmonic_quality_−ε1/ε2_at_633_nm": 0.42, "colour_CIELAB": {"L*": 79, "a*": -1, "b*": 11, "C*": 11}, "sunlight_absorbed_by_an_opaque_piece_percent": 38, "daylight_through_a_10_nm_film_percent": 30, "width_of_hyperbolic_range_eV": 0.0, "absorption_of_a_small_sphere_in_water_um2_per_um3": {"400 to 700 nm": 20, "700 to 1350 nm": 5.0}, "mean_interband_ε2_from_800_to_2500_nm": 47}, "ground_state": {"method": "r²SCAN", "program": "dft", "energy_above_hull_meV_per_atom": 23, "magnetic_order": "none"}, "notes_on_the_results": {"notes": ["The free electrons' plasma energy is 4.86 eV (4.3 across c and 5.8 along c). The plasmon is given for light polarised along c, where the crystal conducts best. That polarisation's ε₁ first rises through zero at 1.58 eV, but with an ε₂ of 18 that is too damped to count as a plasmon. The lowest zero that is sharp, or has little loss, is the plasmon at 12.93 eV.", "Up to 8 eV, the mean ε₂ of the transitions between bands has local peaks of 93 at 0.6 eV and 16 at 4.2 eV. For light polarised along c, the ε₂ of the transitions between bands is already over 1 at 0.3 eV, the lowest energy that is looked at, so no onset is given. A clear window, in which it stays under 1 just above the plasmon, is looked for only where the plasmon lies under 5 eV.", "At 633 nm, depending on the polarisation, it reflects 61% across c and 57% along c, a contrast of 3 points by the unrounded values.", "Between 0.5 and 5 eV, a small sphere of it in water absorbs with its most prominent peak at 3.36 eV, where its cross-section for each volume is 30 μm² per μm³ and ε is 0.79 + 9.7i for the polarisation that absorbs most. By 5 eV that cross-section has risen further, to 49. The sphere's plasmon needs ε₁ near −3.5 and a small ε₂.", "From 2.54 eV to 2.94 eV, ε₁ is negative for one polarisation and positive for another, and that is the widest of several such stretches. But to count as hyperbolic it has to be larger in size than ε₂ in both, and no such range is 0.05 eV wide. Within that stretch it comes nearest at 2.71 eV, where ε is −2.6 + 10i across c and 2.4 + 9.7i along c."]}, "run_times": {"this_property": ["r²SCAN single point with independent-particle optics (6 atoms, 891 k-points, 85 bands, k·p interpolation between the k-points): 27 s on 4 vCPUs (AMD EPYC)."]}}